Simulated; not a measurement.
{"formula": "ZnCO3", "space_group": "R-3c", "property": "orbital make-up of the electronic states", "method": {"name": "r²SCAN, with Löwdin's projections of the states", "program": "our DFT code", "known_error": "In our tests on 61 crystals, our DFT code and VASP agreed within 0.05 eV on a centre and 1 point on a share nine times in ten, but another choice of orbitals often changes a share by 10 to 60% of itself, and typically moves a centre by 0.1 eV, or by 0.3 for an early metal's d and 0.7 for a metal's p."}, "notes": ["Our DFT code projects the states on free atoms' orbitals, made orthogonal by Löwdin's method, and our own script averages over energy, so counts and shares are approximate.", "A shell's centre is the mean energy of the middle 80% of its filled states, over all its element's atoms, and its marks are the means around their 10% and 90% points. Its count includes its share of the bonds, so a formally empty shell has one too.", "What a shell has below the lowest energy that is counted, as in the 2s bands of N, O and F, is left out, so its count can be short.", "In our tests against measurement (in arXiv:1505.05245 and arXiv:2007.11150), r²SCAN put the d states of Zn and Cd 1.6 to 3.2 eV too high.", "Energies are from the valence-band top, and states are counted down to −12 eV, or −17 for Zn 3d. A shell may have gaps between its marks, so its centre is a mean and needn't be a level. Weight in a distant band can pull a mark far out, and the centre too.", "The shares of the highest filled and the lowest empty state are means over any states that are degenerate with them. Those within 0.3 eV can differ, since a flatter band nearby can outweigh that state.", "The remaining notes are on the crystal's structure and ground state.", "The gap in r²SCAN is typically 20 to 30% too narrow, by our tests."], "caution": "Some of these results are doubtful; see the notes after them.", "values": {"filled_shells": {"Zn 3d": {"electrons_per_atom": 10.0, "centre_eV": -4.35, "lower_mark_eV": -5.6, "upper_mark_eV": -2.6}, "C 2p": {"electrons_per_atom": 1.4, "centre_eV": -6.63, "lower_mark_eV": -7.6, "upper_mark_eV": -3.7}, "O 2p": {"electrons_per_atom": 4.9, "centre_eV": -3.87, "lower_mark_eV": -8.0, "upper_mark_eV": -0.9}}, "shares_within_0.3_eV_of_the_valence_band_top_percent": {"O 2p": 87, "Zn 3d": 12, "the rest": 1}, "shares_within_0.3_eV_of_the_conduction_band_bottom_percent": {"C 2p": 32, "O 2p": 15, "the rest": 53}, "shares_of_the_highest_filled_state_percent": {"O 2p": 86, "Zn 3d": 13, "the rest": 1}, "shares_of_the_lowest_empty_state_percent": {"C 2p": 32, "O 2p": 13, "the rest": 55}}, "structure": {"cell": {"a": 4.651, "c": 14.962}, "sites": [["Zn", "6b", 0, 0, 0], ["C", "6a", 0, 0, 0.25], ["O", "18e", 0.2763, 0, 0.25]], "relaxed_in": "r²SCAN", "starting_structure": "a measured one from the Crystallography Open Database"}, "ground_state": {"method": "r²SCAN", "program": "our DFT code", "energy_above_hull_meV_per_atom": 0, "magnetic_order": "none"}, "notes_on_the_results": {"notes": ["The rest of the states lies in shells that aren't named, such as most elements' outer s, or in no orbital, as between the atoms. At the conduction-band bottom it is so large that the named shells are a poor description. Most metals' empty p shells aren't projected on, so their neighbours' counts and shares take in part of that weight."]}, "run_times": {"this_property": ["Our DFT code, r²SCAN single point with density of states (10 atoms, 7×7×7 k-mesh, 14×14×14 k-mesh for the density of states): 11 s on 16 vCPUs (AMD EPYC)."]}}